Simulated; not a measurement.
{"property": "XPS core-level shifts at a defect", "host": "β-Si₃N₄", "formula": "Si3N4", "space_group": "P6_3/m", "defect": "C on a site of Si next to P on a site of Si", "symbol": "C_Si–P_Si(-1)", "charge": -1, "series": ["Core-level shifts of C in β-Si₃N₄", "Core-level shifts of P in β-Si₃N₄", "Core-level shifts of the host's atoms around a guest on a site of Si next to P on a site of Si in β-Si₃N₄"], "method": "Every value is calculated by DFT, and not measured, in the plane-wave PAW program VASP 6.6.1. The cell has 168 sites, on a lattice from r²SCAN in our DFT code, with one mean-value k-point, a cutoff of 410 eV and the PAW files C, N, P_GW and Si_GW. The start is the lowest state of this charge in an earlier search of many sites, shapes and spins, in r²SCAN and HSE06. Its relaxation is in the meta-GGA r²SCAN, as a closed shell. That state's bonds, charges and core levels are used to choose at most three atoms, within 5.5 Å of the defect. On that structure, r²SCAN, the screened hybrid HSE06 and the GGA PBEsol give each one's binding energy as the difference of two total energies (ΔSCF), without and with a whole core hole. Its electron leaves the cell, the valence electrons relax, and the atoms and the other core electrons are held. The hole has no spin, and there is no spin–orbit coupling. Such an energy holds a constant of the PAW file, so only its shift is given, from a reference in the same supercell. Our own code aligns each cell with the perfect one by its far atoms' core levels, and takes out the potential of a charged defect's images, as Kumagai and Oba's point charges (Phys. Rev. B 89, 195205) in the crystal's calculated static permittivity. Bader charges are from critic2, with the smooth valence density summed in the whole density's basins, so they can differ from all-electron ones. The warm-ups start from neutral atoms' density, which in a charged cell draws a harmless warning from VASP's mixer (BRMIX).", "definitions": "A positive shift is to a higher binding energy. It's that between two peaks of one sample, with one Fermi level, in the limit of few defects. A defect that moves the Fermi level also moves all the peaks together, which isn't counted. A charged defect's own potential is counted, with no screening by free carriers or by a nearby defect of the other sign. The initial-state part is from the Kohn–Sham core level in the ground state, and the screening part is the rest, which is negative where the electrons screen the hole better than at the reference. The final state is the one that an SCF with a closed shell reached, and there are no satellites, widths or intensities. Few atoms lie beside a dilute defect, so a shift doesn't show that its peak could be seen. A small v is a vacancy.", "lab_check": "This method missed its lab check, whose mark was a mean miss of 25%. On 36 shifts of a host's atom with one or two known bonds changed, r²SCAN's mean miss was 0.63 eV, or 56% of the measured shifts' mean size (59% in HSE06 and 52% in PBEsol). Of the 34 that were measured at 0.3 eV or more, it gave 33 the right sign and 1 almost no shift, but it gave the smaller shift of Si–H in silicon the wrong sign. All are lines of O, C, Si, Ge or As, so no metal's line was checked, and none was measured at a lone defect in a bulk crystal. They are of the same bond at a surface, at an interface or in a film, where its strain, screening and charge differ. Our shift was too large in 13 of the 14 where our defect was charged (mostly O–H), and too small in 15 of the 22 where it was neutral. On 6 shifts between two forms of a guest, mostly in heavily doped or implanted samples, r²SCAN's mean miss was 2.55 eV (89%), with every sign right. Most of that miss is from two shifts in SiO₂ between forms of opposite charge, which it made about 2.5 times too large.", "known_error": "In our tests in r²SCAN, a cell about twice as large moved 35 shifts at 16 charged defects by a mean 0.02 eV (1.5% of their mean size) and at most 0.08, and 12 shifts at 6 neutral ones by a mean 0.04 eV (6%) and at most 0.15, at a deep defect in silicon. A cutoff of 600 eV with harder PAW files for the light elements moved 20 shifts by a mean 0.01 eV (0.7%). Like atoms' core levels in the perfect cells differ by up to 0.04 eV, and mostly by under 0.01, so a shift of under 0.1 eV means little. Searching 61 defects again, with three times the random moves, found a lower state at 7 of their 183 stable charges (4%).", "notes": ["In our tests on a few gas molecules, the frozen core of this PAW file for P made P 2p shifts about 8% larger than all-electron ΔSCF's in PySCF."], "lines": [{"line": "C 1s", "atom": "C1", "which": "the defect's own C", "neighbours_in_r²SCAN": "3 N at 1.51 to 1.53 Å and 1 Si at 1.95 Å", "Bader_charge_in_r²SCAN_e": 0.47, "against": "the line of C_Si(0) in the same crystal", "shift_eV": {"r²SCAN": -4.1, "HSE06": -4.2, "PBEsol": -3.88}, "agreement_between_methods": "The three methods agree on the sign. They span 0.32 eV, or 8% of their mean size.", "parts_in_r²SCAN_eV": {"initial_state": -4.09, "screening": -0.01}, "alignment_and_images_included_in_r²SCAN_eV": -0.4, "reference_sites_in_r²SCAN": [{"neighbours": "4 N at 1.52 to 1.54 Å", "Bader_charge_e": 1.2}]}, {"line": "P 2p", "atom": "P2", "which": "the defect's own P", "neighbours_in_r²SCAN": "4 N at 1.54 to 1.69 Å", "Bader_charge_in_r²SCAN_e": 3.47, "against": "the line of P_Si(+1) in the same crystal", "shift_eV": {"r²SCAN": -1.92, "HSE06": -1.94, "PBEsol": -1.86}, "agreement_between_methods": "The three methods agree on the sign. They span 0.08 eV, or 4% of their mean size.", "parts_in_r²SCAN_eV": {"initial_state": -1.97, "screening": 0.05}, "alignment_and_images_included_in_r²SCAN_eV": -0.9, "reference_sites_in_r²SCAN": [{"neighbours": "4 N at 1.65 to 1.66 Å", "Bader_charge_e": 3.45}]}, {"line": "N 1s", "atom": "N6", "which": "the N whose bonds the defect changes most, or one of several such, which is on or near a site of its own, 1.5 Å from the nearest part of the defect", "neighbours_in_r²SCAN": "1 P at 1.54 Å and 1 Si at 1.66 Å", "Bader_charge_in_r²SCAN_e": -2.15, "against": "the line of N on the same kind of site in the perfect crystal", "shift_eV": {"r²SCAN": -1.71, "HSE06": -1.75, "PBEsol": -1.64}, "shift_from_the_mean_line_of_all_its_sites_eV": {"r²SCAN": -1.61, "HSE06": -1.65, "PBEsol": -1.54}, "agreement_between_methods": "The three methods agree on the sign. They span 0.11 eV, or 6% of their mean size.", "parts_in_r²SCAN_eV": {"initial_state": -1.69, "screening": -0.02}, "alignment_and_images_included_in_r²SCAN_eV": -0.48, "reference_sites_in_r²SCAN": [{"is_this_atom's": true, "share": 0.75, "neighbours": "3 Si at 1.73 to 1.74 Å", "Bader_charge_e": -2.31, "shift_from_the_mean_eV": 0.1}, {"share": 0.25, "neighbours": "3 Si at 1.73 Å", "Bader_charge_e": -2.31, "shift_from_the_mean_eV": -0.3}]}], "structure_in_r²SCAN": {"shape": "One C lies 0.91 Å from a 4-fold site of Si, with 3 N at 1.51 to 1.53 Å and 1 Si at 1.95 Å. One P lies on a 4-fold site of Si, with 4 N at 1.54 to 1.69 Å. Those two atoms are 3.72 Å apart.", "largest_force_eV_per_Å": 0.03, "triplet_above_the_closed_shell_at_this_structure_and_k_point_eV": 3.48, "nearest_and_most_shifted_atoms": {"columns": "atom, x, y and z (Å from the defect's middle), Bader charge (e), and initial-state shift (eV; C 1s, N 1s, P 2p and Si 2p) from its own site in the perfect crystal, or for one of the defect's own atoms from its reference", "rows": ["C1 -0.004 -0.267 1.840 +0.47 -4.09", "P2 0.005 0.267 -1.840 +3.47 -1.97", "N3 0.039 1.124 2.419 -1.90 -0.74", "N4 1.237 -0.803 1.174 -1.90 -0.05", "N5 -1.293 -0.763 1.182 -1.91 -0.18", "N6 0.021 1.221 -0.635 -2.15 -1.69", "N7 1.315 -0.785 -1.875 -2.25 +0.32", "N8 -1.325 -0.769 -1.850 -2.25 +0.28", "N9 -0.041 1.111 -3.309 -2.25 +0.17", "Si10 -0.009 0.045 3.760 +3.07 -1.30", "Si11 -2.206 -1.328 2.554 +3.08 -0.74", "Si12 1.138 -2.531 1.094 +3.07 -0.47", "N13 -1.474 -0.851 4.030 -2.32 -0.97", "N14 1.430 -0.895 4.055 -2.31 -0.85", "Si15 0.003 0.169 -4.774 +3.08 -0.27", "N16 0.362 -3.096 2.542 -2.31 -0.47", "Si17 -0.214 2.858 -0.458 +3.09 -0.87", "N18 -0.025 1.081 5.346 -2.29 -0.90"]}, "references": {"C_Si(0)": "One C lies on a 4-fold site of Si, with 4 N at 1.52 to 1.54 Å.", "P_Si(+1)": "One P lies on a 4-fold site of Si, with 4 N at 1.65 to 1.66 Å."}, "primitive_cell_Å": ["0.0000 0.0000 -2.9061", "3.8027 -6.5865 0.0000", "-7.6055 0.0000 0.0000"], "supercell_matrix": [[0, 2, 1], [0, 1, -1], [-4, -1, 0]], "nearest_image_Å": 13.2}, "run_times": ["r²SCAN relaxation in VASP, with core levels and a triplet's single point, 2 runs (168 atoms): 572 to 785 s each on 16 vCPUs (AMD EPYC).", "r²SCAN relaxation of the perfect cell in VASP, with core levels and Bader charges (168 atoms): 447 s on 16 vCPUs (AMD EPYC).", "r²SCAN relaxation in VASP, with core levels, a triplet's single point and Bader charges (168 atoms): 821 s on 16 vCPUs (AMD EPYC).", "r²SCAN single point in VASP, and its Bader charges in critic2, 4 runs (168 atoms): 193 to 265 s each on 16 vCPUs (AMD EPYC).", "r²SCAN single points without a core hole and with each, in VASP, from a semilocal warm-up, 4 runs (168 atoms): 357 to 1,127 s each on 16 vCPUs (AMD EPYC, Intel Xeon).", "HSE06 single point without a core hole, in VASP, from a semilocal warm-up, 4 runs (168 atoms): 534 to 1,110 s each on 16 vCPUs (AMD EPYC, Intel Xeon).", "HSE06 single point with a core hole, in VASP, from a semilocal warm-up, 7 runs (168 atoms): 655 to 1,067 s each on 16 vCPUs (AMD EPYC, Intel Xeon).", "PBEsol single points without a core hole and with each, in VASP, from a semilocal warm-up, 4 runs (168 atoms): 196 to 309 s each on 16 vCPUs (AMD EPYC, Intel Xeon).", "PBEsol single point without a core hole, in VASP, from a semilocal warm-up (168 atoms): 168 s on 16 vCPUs (AMD EPYC)."]}